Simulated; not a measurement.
{"formula": "Y2RuIn", "space_group": "P4/mmm", "property": "optical response and colour of a metal", "method": {"name": "r²SCAN", "program": "dft", "known_error": "In our tests on 21 metals, its reflectance near 633 nm missed the measured one by 4 percentage points in the median, but by 19 to 28 in copper, TiN and AuAl₂, and in an earlier test by 38 in VN."}, "notes": ["The spectrum is that of independent particles, without local fields or spin–orbit coupling. The free electrons' damping isn't calculated, but taken as 0.1 eV. The transitions between bands are smeared by 0.1 eV, and their lifetimes, which would smooth peaks and dips, are left out.", "A reflectance is a flat surface's at normal incidence, and the colour is that of its mirror reflection in daylight. They and ε are means over polarisations. The film is free-standing and has that mean ε, and the sunlight is AM1.5G. The sphere is far smaller than the wavelength, and a value for a range is a mean over photon energy.", "The lowest plasmon is taken as the first energy at which ε₁ rises through zero with an ε₂ under 2, or under 5 if that zero is sharp. The strongest peak of energy loss can lie far higher. Over 8 eV ε₁ often grazes zero, so the plasmon can be many eV wide, and another zero could have counted. Its energy hasn't been tested against measurement."], "values": {"unscreened_plasma_energy_of_free_electrons_eV": 4.39, "least_unscreened_plasma_energy_over_polarisations_eV": 3.98, "polarisation_of_plasmon_and_onset": "along c", "lowest_plasmon_eV": 12.26, "interband_onset_eV": null, "reflectance_percent": {"450 nm": 49, "550 nm": 50, "633 nm": 51, "650 nm": 52}, "permittivity_at_633_nm": {"ε1": 0.98, "ε2": 18}, "interband_ε2": {"0.5 eV": 26, "0.75 eV": 22, "1 eV": 23, "1.25 eV": 27, "1.5 eV": 25, "2 eV": 18, "3 eV": 14, "5 eV": 7.5}, "colour_CIELAB": {"L*": 76, "a*": 0, "b*": 1, "C*": 1}, "sunlight_absorbed_by_an_opaque_piece_percent": 45, "daylight_through_a_10_nm_film_percent": 26, "width_of_hyperbolic_range_eV": 0.0, "absorption_of_a_small_sphere_in_water_um2_per_um3": {"400 to 700 nm": 15, "700 to 1350 nm": 5.7}, "mean_interband_ε2_from_800_to_2500_nm": 24}, "structure": {"cell": {"a": 3.489, "c": 7.617}, "sites": [["Y", "2g", 0, 0, 0.2139], ["Ru", "1c", 0.5, 0.5, 0], ["In", "1d", 0.5, 0.5, 0.5]], "relaxed_in": "r²SCAN", "starting_structure": "a calculated one, made by putting other elements into a structure from the Materials Project or the Crystallography Open Database and relaxing it with the learned potential PET-OMat"}, "ground_state": {"method": "r²SCAN", "program": "dft", "energy_above_hull_meV_per_atom": 0, "magnetic_order": "none"}, "notes_on_the_results": {"notes": ["The free electrons' plasma energy is 4.39 eV (4.0 across c and 5.1 along c). The plasmon is given for light polarised along c, where the crystal conducts best. That polarisation's ε₁ first rises through zero at 1.06 eV, but with an ε₂ of 20 that is too damped to count as a plasmon. The lowest zero that is sharp, or has little loss, is the plasmon at 12.26 eV.", "Up to 8 eV, the mean ε₂ of the transitions between bands has local peaks of 30 at 1.4 eV and 16 at 3.6 eV. For light polarised along c, the ε₂ of the transitions between bands is already over 1 at 0.3 eV, the lowest energy that is looked at, so no onset is given. A clear window, in which it stays under 1 just above the plasmon, is looked for only where the plasmon lies under 5 eV.", "At 633 nm, depending on the polarisation, it reflects 53% across c and 47% along c, a contrast of 6 points.", "The absorption of a small sphere of it in water has no strong, clear peak between 0.5 and 5 eV, but rises to 67 μm² per μm³ by 5 eV. The sphere's plasmon needs ε₁ near −3.5 and a small ε₂.", "From 2.63 eV to 3.16 eV, ε₁ is negative for one polarisation and positive for another, and that is the widest of several such stretches. But to count as hyperbolic it has to be larger in size than ε₂ in both, and no such range is 0.05 eV wide. Within that stretch it comes nearest at 2.78 eV, where ε is 2.2 + 16i across c and −2.2 + 16i along c."]}, "run_times": {"this_property": ["r²SCAN single point with independent-particle optics (4 atoms, 648 k-points, 42 empty bands): 8.2 min on 4 vCPUs (AMD EPYC)."]}}